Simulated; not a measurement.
{"formula": "LaCO", "space_group": "C2/m", "property": "relaxed structure and formation energy", "method": {"name": "r²SCAN", "program": "dft", "known_error": "On oxides and halides in our tests, it missed measured formation enthalpies by 0.07 eV per atom and volumes by 1% on average. Its competing phases and elements may have used one too. Put on one zero, their energies agreed within 0.13 meV per atom in nine of ten, but about one magnetic run in fifty ended in another state."}, "notes": ["A learned potential took the relaxation's first steps, and DFT finished it. No distortion of lower symmetry was looked for, except any that an order of spins or orbitals brings, so the crystal may be unstable against one.", "The hull is built from a list of measured and predicted phases of these elements, in the same method. Most of those were relaxed by a learned potential and then loosely by DFT, which in a few left the potential's cell as it was.", "The formation energy is relative to double hcp La, graphite and O₂ molecules.", "Our list of phases has no other structure of this formula, so none was compared.", "The gap in r²SCAN is typically 20 to 30% too narrow, by our tests."], "values": {"formation_energy_eV_per_atom": -2.127, "energy_above_hull_meV_per_atom": 34, "cohesive_energy_eV_per_atom": 6.92, "band_gap_eV": 3.39, "gap_is_direct": true, "least_direct_gap_eV": 3.39, "density_g_per_cm3": 5.34, "volume_Å3_per_atom": 17.3, "magnetic_order": "none", "dimensions_of_bonding": 3, "is_polar": false, "nearest_neighbours_Å": {"C–C": 1.25, "La–O": 2.4}, "neighbours": {"La": "4 O (1 at 2.40, 1 at 2.41 and 2 at 2.43 Å) and 3 C (2 at 2.82 and 1 at 2.87 Å) [1 more C at 3.16 Å]", "C": "1 C at 1.25 Å and 3 La (2 at 2.82 and 1 at 2.87 Å)", "O": "4 La (1 at 2.40, 1 at 2.41 and 2 at 2.43 Å)"}, "shortest_distances_of_other_pairs_Å": {"La–La": 3.82}, "lowest_mixture_of_other_formulas": [{"formula": "La2O3", "space_group": "P-3m1", "share_of_atoms": 0.556, "formation_energy_eV_per_atom": -3.683, "structure_is_from": "the Materials Project"}, {"formula": "LaC4", "space_group": "C2/m", "share_of_atoms": 0.278, "formation_energy_eV_per_atom": -0.221, "structure_is_from": "our own calculations"}, {"formula": "LaC2", "space_group": "I4/mmm", "share_of_atoms": 0.167, "formation_energy_eV_per_atom": -0.322, "structure_is_from": "the Materials Project"}], "energy_above_that_mixture_meV_per_atom": 34}, "measured": ["Measured: formation enthalpy -1339 kJ/mol for La2O2C2 (CO equilibrium pressure over La2O3 + C)."], "structure": {"cell": {"a": 7.087, "b": 4.003, "c": 7.351, "beta": 95.47}, "sites": [["La", "4i", 0.184, 0, 0.2077], ["C", "4i", 0.4594, 0, 0.5718], ["O", "4i", 0.1524, 0, 0.8794]], "relaxed_in": "r²SCAN", "before_relaxation": {"source": "a calculated one from the Materials Project", "space_group": "C2/m", "cell": {"a": 7.091, "b": 4.011, "c": 7.367, "beta": 95.3}, "sites": [["La", "4i", 0.1836, 0, 0.2075], ["C", "4i", 0.4608, 0, 0.5733], ["O", "4i", 0.1526, 0, 0.8793]]}}, "notes_on_the_results": {"notes": ["Through its 3 C and 4 O, La shares edges with 9 La.", "The relaxed crystal is itself among the listed phases, one from the Materials Project, and the Materials Project or the COD lists a sample in its space group.", "No moments survive from a start with parallel spins.", "The band gap is direct, at the zone-boundary point k = (0, 0, 0.5). Here k is in the reciprocal axes of the conventional cell."]}, "run_times": {"relaxation_and_ground_state": ["r²SCAN single point, 2 runs (6 atoms): 8 s (96 k-points, spin-polarised) and 10 s (405 k-points) on 4 vCPUs (AMD EPYC).", "r²SCAN relaxation (6 atoms, 96 k-points, 7 steps): 10 s on 4 vCPUs (AMD EPYC).", "r²SCAN single point with band energies, 2 runs (6 atoms, 96 k-points): 7 s (bands at 32 k-points) and 9 s (bands at 161 k-points) on 4 vCPUs (AMD EPYC).", "Together these used 2.9 vCPU-minutes."]}}